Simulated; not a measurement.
{"formula": "Ba2AgBi", "space_group": "Fm-3m", "property": "lattice thermal conductivity", "of": {"temperature_K": 300}, "method": {"name": "the phonons' Boltzmann equation with three-phonon, four-phonon and isotope scattering, and wave-like tunnelling between branches, on forces from r²SCAN+rVV10", "program": "The DFT code, phono3py 4.13 and FourPhonon 1.3, with our own scripts for the force constants", "known_error": "In our test of r²SCAN near 300 K on 44 crystals that are bonded in three dimensions, it lay typically 13% above single crystals' measured values and 50% above polycrystals', and one in ten was off by a factor of 2."}, "notes": ["The crystal is taken as perfectly ordered, and any mixing of its elements on one kind of site, as in a solid solution, would usually lower the conductivity, and greatly if their masses differ widely.", "The conductivity is a mean over directions, for the perfect lattice as it is at 0 K, whether or not that survives to this temperature.", "The force constants were fitted to the forces in 72 randomly displaced supercells, with Born charges found by perturbation theory with r²SCAN.", "The strongest bonds set the cubic forces' share, which says little of a loosely held atom.", "The carriers' medians are weighted by the heat that each mode carries, and that of the free path needn't be the product of the other two. These medians follow whichever modes still carry the heat, so more scattering can raise them.", "Branches are counted from the lowest at each wavevector.", "The phonons' mesh has 3,375 wavevectors, and a listed mode's share of the heat is that of all its equivalent wavevectors together. The modes nearest Γ also stand for the longer waves that the mesh misses, so their shares, and those of the lowest frequencies, depend on the mesh. The four-phonon rates are sampled at random, so the lifetime and share of a mode that is scattered mostly that way can be far off.", "Tunnelling between branches is in the conductivity, and is left out of the shares of the heat and of the medians.", "Wavevectors q are in the reciprocal axes of the conventional cell.", "The vibrations are calculated without spin–orbit coupling, which can shift them with such heavy atoms."], "caution": "The crystal's structure or ground state is in some doubt; see the notes after the results.", "values": {"conductivity_W_per_m_K": 1.1, "isotopically_pure_conductivity_W_per_m_K": 1.1, "conductivity_in_100_nm_grains_W_per_m_K": 0.95, "frequency_below_which_heat_is_carried_in_100_nm_grains_cm-1": {"50%": 41, "90%": 76}, "percent_of_heat_by_the_lowest_three_branches_in_100_nm_grains": 55, "lattice_thermal_diffusivity_mm2_per_s": 0.98, "isochoric_heat_capacity_MJ_per_m3_K": 1.13, "heat_carriers": {"median_free_path_nm": 5.8, "median_speed_km_per_s": 1.1, "median_lifetime_ps": 5.4, "percent_of_heat_capacity_that_carries_half_the_heat": 6.2}, "frequency_below_which_heat_is_carried_cm-1": {"50%": 37, "90%": 74}, "percent_of_heat_by_frequency_cm-1": {"0 to 10": 4, "10 to 20": 16, "20 to 30": 17, "30 to 40": 19, "40 to 50": 9, "50 to 60": 9, "60 to 70": 13, "70 to 80": 8, "80 to 90": 3, "over 90": 3}, "percent_of_heat_by_branch": {"1": 19, "2": 19, "3": 22, "4": 2, "5": 2, "6": 7, "7 to 12": 28}, "modes_that_carry_the_most_heat": [{"branch": 3, "at": "q = (2/15, 0, 0)", "equivalent_wavevectors": 6, "frequency_cm-1": 15, "speed_km_per_s": 2.8, "lifetime_ps": 75, "percent_of_heat": 4.8}, {"branch": 3, "at": "q = (1/5, 1/15, 1/15)", "equivalent_wavevectors": 24, "frequency_cm-1": 24, "speed_km_per_s": 2.6, "lifetime_ps": 19, "percent_of_heat": 3.3}, {"branch": 2, "at": "q = (2/15, 2/15, 0)", "equivalent_wavevectors": 12, "frequency_cm-1": 12, "speed_km_per_s": 1.5, "lifetime_ps": 64, "percent_of_heat": 2.0}, {"branch": 3, "at": "q = (1/15, 1/15, 1/15)", "equivalent_wavevectors": 8, "frequency_cm-1": 13, "speed_km_per_s": 2.7, "lifetime_ps": 22, "percent_of_heat": 1.9}, {"branch": 1, "at": "q = (1/5, 1/5, 1/15)", "equivalent_wavevectors": 24, "frequency_cm-1": 18, "speed_km_per_s": 1.3, "lifetime_ps": 43, "percent_of_heat": 1.7}, {"branch": 3, "at": "q = (2/15, 2/15, 0)", "equivalent_wavevectors": 12, "frequency_cm-1": 21, "speed_km_per_s": 2.7, "lifetime_ps": 17, "percent_of_heat": 1.7}, {"branch": 2, "at": "q = (1/15, 1/15, 1/15)", "equivalent_wavevectors": 8, "frequency_cm-1": 7, "speed_km_per_s": 1.6, "lifetime_ps": 47, "percent_of_heat": 1.4}, {"branch": 1, "at": "q = (1/15, 1/15, 1/15)", "equivalent_wavevectors": 8, "frequency_cm-1": 7, "speed_km_per_s": 1.6, "lifetime_ps": 47, "percent_of_heat": 1.4}], "heat_capacity_weighted_anharmonic_linewidth_percent_of_frequency": 3.7, "cubic_forces_at_classical_thermal_displacements_percent_of_harmonic": 24, "four_phonon_percent_of_heat_carrying_phonons_scattering": 20, "tunnelling_percent_of_conductivity": 8}, "structure": {"cell": {"a": 8.346}, "sites": [["Ba", "8c", 0.25, 0.25, 0.25], ["Ag", "4a", 0, 0, 0], ["Bi", "4b", 0.5, 0.5, 0.5]], "relaxed_in": "r²SCAN+rVV10", "starting_structure": "a calculated one from the Alexandria database"}, "ground_state": {"method": "r²SCAN+rVV10", "program": "dft", "energy_above_hull_meV_per_atom": 48, "magnetic_order": "none"}, "notes_on_the_results": {"notes": ["The conductivity would be 28% higher without four-phonon scattering, and 1% lower in the relaxation-time approximation.", "Our own correction for the longest sound waves, which phono3py's mesh samples poorly, gives 5% of the conductivity.", "The grains' walls are taken to scatter every phonon. The conductivity in grains includes 0.09 W/(m K) of tunnelling, which was calculated again with the walls' scattering added to the modes' widths.", "Tunnelling isn't calculated again for the mean values without four-phonon scattering and with one isotope of each element, but is held at 0.09 W/(m K).", "By the fitted force constants, the lowest optical mode at Γ is 53 cm⁻¹, with 78% of its kinetic energy on Ag and 18% on Bi; and the lowest mode of the waves that double the cell, at X, is 31 cm⁻¹, moving the atoms mostly across the wavevector, with 45% of its kinetic energy on Bi, 28% on Ba and 27% on Ag. Under 40 cm⁻¹ the fit can be off by tens of cm⁻¹, and can hide a weak instability. A mode can be low because its atoms are heavy, so these shares needn't show which atom is held most loosely.", "A separate calculation of its harmonic spectrum, by frozen waves, found no imaginary mode at its own wavevectors.", "The remaining notes are on the crystal's structure and ground state.", "In r²SCAN+rVV10, a gap as narrow as this crystal's is often half the real one, or less."]}, "run_times": {"this_property": ["Drawing of randomly displaced supercells: 1 s on 4 vCPUs (AMD EPYC).", "r²SCAN+rVV10 single point, 76 runs: from 9 s (16 atoms, 45 k-points) to 50 s (32 atoms, 48 k-points) on 16 vCPUs (AMD EPYC), summing to 30 min.", "r²SCAN DFPT permittivity and Born charges with their ground state (4 atoms, 7×7×7 k-mesh, 11×11×11 k-mesh for the density and further k-points of its own for the field's response): 56 s on 4 vCPUs (Intel Xeon 6975P-C).", "phono3py and FourPhonon, phonon Boltzmann transport with three-phonon scattering and randomly sampled four-phonon processes, after a fit of force constants to given forces (4 atoms, 3,375 three-phonon q-points): 98 s on 16 vCPUs (AMD EPYC).", "Together these used 8.5 vCPU-hours."]}}